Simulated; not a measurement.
{"formula": "Ba2NiPt3Sb4", "space_group": "P-4m2", "property": "optical response and colour of a metal", "method": {"name": "r²SCAN", "program": "dft", "known_error": "In our tests on 21 metals, its reflectance near 633 nm missed the measured one by 4 percentage points in the median, but by 19 to 28 in copper, TiN and AuAl₂, and in an earlier test by 38 in VN."}, "notes": ["The spectrum is that of independent particles, without local fields or spin–orbit coupling. The free electrons' damping isn't calculated, but taken as 0.1 eV. The transitions between bands are smeared by 0.1 eV, and their lifetimes, which would smooth peaks and dips, are left out.", "A reflectance is a flat surface's at normal incidence, and the colour is that of its mirror reflection in daylight. They and ε are means over polarisations. The film is free-standing and has that mean ε, and the sunlight is AM1.5G. The sphere is far smaller than the wavelength, and a value for a range is a mean over photon energy.", "The lowest plasmon is taken as the first energy at which ε₁ rises through zero with an ε₂ under 2, or under 5 if that zero is sharp. The strongest peak of energy loss can lie far higher. Over 8 eV ε₁ often grazes zero, so the plasmon can be many eV wide, and another zero could have counted. Its energy hasn't been tested against measurement."], "values": {"unscreened_plasma_energy_of_free_electrons_eV": 3.98, "least_unscreened_plasma_energy_over_polarisations_eV": 2.32, "polarisation_of_plasmon_and_onset": "across c", "lowest_plasmon_eV": 12.47, "interband_onset_eV": null, "reflectance_percent": {"450 nm": 38, "550 nm": 43, "633 nm": 49, "650 nm": 49}, "permittivity_at_633_nm": {"ε1": -2.1, "ε2": 12}, "interband_ε2": {"0.5 eV": 40, "0.75 eV": 28, "1 eV": 29, "1.25 eV": 20, "1.5 eV": 12, "2 eV": 11, "3 eV": 8.5, "5 eV": 8.0}, "plasmonic_quality_−ε1/ε2_at_633_nm": 0.17, "colour_CIELAB": {"L*": 72, "a*": 4, "b*": 6, "C*": 7}, "sunlight_absorbed_by_an_opaque_piece_percent": 46, "daylight_through_a_10_nm_film_percent": 41, "width_of_hyperbolic_range_eV": 0.0, "absorption_of_a_small_sphere_in_water_um2_per_um3": {"400 to 700 nm": 22, "700 to 1350 nm": 8.5}, "mean_interband_ε2_from_800_to_2500_nm": 25}, "structure": {"cell": {"a": 4.74, "c": 10.632}, "sites": [["Ba", "2g", 0, 0.5, 0.2428], ["Ni", "1a", 0, 0, 0], ["Pt", "1b", 0.5, 0.5, 0], ["Pt", "2g", 0, 0.5, 0.6221], ["Sb", "1c", 0.5, 0.5, 0.5], ["Sb", "1d", 0, 0, 0.5], ["Sb", "2g", 0, 0.5, 0.8809]], "relaxed_in": "r²SCAN", "starting_structure": "a calculated one from the Alexandria database"}, "ground_state": {"method": "r²SCAN", "program": "dft", "energy_above_hull_meV_per_atom": 22, "magnetic_order": "none"}, "notes_on_the_results": {"notes": ["The free electrons' plasma energy is 3.98 eV (4.6 across c and 2.3 along c). The plasmon is given for light polarised across c, where the crystal conducts best. That polarisation's ε₁ first rises through zero at 3.08 eV, but with an ε₂ of 7.9 that is too damped to count as a plasmon. The lowest zero that is sharp, or has little loss, is the plasmon at 12.47 eV.", "Up to 8 eV, the mean ε₂ of the transitions between bands has a local peak of 8.5 at 4.8 eV. For light polarised across c, the ε₂ of the transitions between bands is already over 1 at 0.3 eV, the lowest energy that is looked at, so no onset is given. A clear window, in which it stays under 1 just above the plasmon, is looked for only where the plasmon lies under 5 eV.", "At 633 nm, depending on the polarisation, it reflects 51% across c and 44% along c, a contrast of 7 points.", "The absorption of a small sphere of it in water has no strong, clear peak between 0.5 and 5 eV, but rises to 48 μm² per μm³ by 5 eV. The sphere's plasmon needs ε₁ near −3.5 and a small ε₂.", "From 2.11 eV to 3.08 eV, ε₁ is negative for one polarisation and positive for another, and that is the widest of several such stretches. But to count as hyperbolic it has to be larger in size than ε₂ in both, and no such range is 0.05 eV wide. Within that stretch it comes nearest at 2.25 eV, where ε is −2.2 + 11i across c and 1.5 + 7.0i along c."]}, "run_times": {"this_property": ["r²SCAN single point with independent-particle optics (10 atoms, 256 k-points, 128-point k-mesh for the optics, 175 bands, k·p interpolation between the k-points): 2.6 min on 4 vCPUs (AMD EPYC)."]}}